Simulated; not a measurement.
{"fragment": "Ti(HBr)NBr2", "formula": "TiHNBr3", "face": "TiN(100)", "about": "Part of a network of reactions for the thermal atomic layer deposition of TiN on itself. The slab was cut from the crystal at rev-vdW-DF2's lattice (a = 4.230 Å), and is 6.4 Å thick, with its lowest 50% of atoms held and N and Ti outermost. In rev-vdW-DF2 it had the lowest surface energy of 6 endings with the film's own formula, of 6 low-index faces that aren't polar, each in its smallest cell. In rev-vdW-DF2's tests of this slab with Cl, CO and an adatom, a finer k-mesh than the energies' moved an energy of adsorption by up to 0.03 eV (1.4%), a wider cell (where the site was the same) by 0.010 eV (0.5%), and more held layers by 0.12 eV (6.2%), where the percentages are of those energies' mean size. Its low work function can bring the program's warning of density in the vacuum, but 7.5 Å more vacuum moved the energies of NH₃, NH₂ and Br by under 0.001 eV (0.1% of their binding). Vibrations are taken on a rigid slab, so by the reduced mass the stretch of a bond to one of its N, other than H's, can be a quarter or more too low.", "method": "Plane-wave PAW DFT. rev-vdW-DF2 made the structures and vibrations, from starts that learned potentials proposed, and r²SCAN+rVV10, optB88-vdW and RPBE are single points on those structures. optB88-vdW is close kin to rev-vdW-DF2, so their agreement shows little, and RPBE has no dispersion, so it binds large fragments too weakly. A star marks what is adsorbed. Each fragment is alone in its cell on a clean face, where a film that grows is crowded and rough. Energies are electronic, with no zero-point energy unless they say so. The slab is Ti48N48, with its lowest 48 atoms held, in a cell of 1.07 nm² by 25 Å, with a dipole correction. Its k-mesh is 2×2 shifted for structures and 3×3 for energies, which are extrapolated from a Gaussian smearing of 0.2 eV. Each energy had a search for lower electronic states. rev-vdW-DF2's also tested for a magnet, and the other methods have spin only where it found one. Free molecules and solids were relaxed in rev-vdW-DF2 too, in cells and meshes of their own, and each method has one cutoff for them and the slab. Atoms count as bonded within 1.22 times the sum of their covalent radii plus 0.1 Å, and hollows of different stacking aren't told apart. Wavenumbers are with the slab held still, so by the reduced mass the stretch of a bond to one of its atoms is too low, by up to about half where that atom is much the lighter.", "search": "The learned potential PET-MAD relaxed 112 starts, which were made by docking it at random sites. It then tried 96 changes to the lowest. Another learned potential relaxed 144 more starts. DFT relaxed 5 of the proposed structures.", "known_errors": ["Against 9 binding energies of H, O and small molecules on Ru, Rh and Ir, derived from measurements, the mean absolute error was 0.33 eV (29% of the mean size) in rev-vdW-DF2, 0.49 (43%) in r²SCAN+rVV10, 0.33 (29%) in optB88-vdW and 0.29 (25%) in RPBE. In rev-vdW-DF2, all of them were too strong. RPBE's error is mostly that of NH₃ and two alkanes, which it binds too weakly or not at all. In rev-vdW-DF2, 7 differences between them of over 0.2 eV (0.61 on average) were 25% off, and 100% had the right sign. So rev-vdW-DF2 missed our pass mark (0.2 eV and 25%, with differences under 50% off and 85% right in sign). Trends between faces are barely tested. No measured case had a halogen, a precursor or a large ligand, or was on Mo or a compound.", "In all 26 whole reactions that were checked against tabulated enthalpies (of metal halides, carbonyls and RuO₄), all four methods put the way from the gaseous precursor to the film too far uphill, by a mean 1.6 to 1.9 eV a molecule (47% to 57% of the mean size). Their spread doesn't show this error, and how it's shared among the steps is unknown.", "A random 75 early fragments were searched again, about three times as hard and from another seed. In rev-vdW-DF2 that found a state over 0.1 eV lower (3% of a mean formation energy) in 6 of them, by at most 0.8 eV. The larger ones among them had had about 50 to 65 starts on PET-MAD, where later ones have 112."], "first_starts_that_became_something_else_on_PET-MAD": {"TiNBr3* + H*": 56, "Ti(NH)Br3*": 17, "TiNBr2* + HBr*": 11, "TiNBr2* + Br* + H*": 2}, "formation_energy_eV": {"reaction": "Ti(solid) + 3 HBr(g) + NH3(g) → Ti(HBr)NBr2* + 2.5 H2(g)", "rev-vdW-DF2": -5.18, "r²SCAN+rVV10": -5.78, "optB88-vdW": -5.62, "RPBE": -3.42, "range": "2.36 eV, 47% of their mean size (0.60 eV without RPBE)", "signs": "agree"}, "in_rev-vdW-DF2": {"bonded": "Ti to 1 N and 4 Ti; Br to 1 Ti (×3); N to 1 Ti", "bonds_to_the_slab_Å": {"Ti1–N(s)": [2.0], "Ti1–Ti(s)": [2.75, 3.08, 3.13, 3.34], "Br2–Ti(s)": [3.0], "Br4–Ti(s)": [2.75], "Br5–Ti(s)": [2.85], "N6–Ti(s)": [1.89]}, "own_bonds_Å": {"Br2–H3": 1.53, "Ti1–Br4": 2.52, "Ti1–Br5": 2.59, "Ti1–N6": 1.72}, "bader_charge_e": -0.78, "bader_charges_e": {"Ti1": 1.66, "Br2": -0.33, "H3": 0.22, "Br4": -0.63, "Br5": -0.57, "N6": -1.13}, "work_function_eV": {"clean": 3.17, "with_it": 4.07}, "d_band_centre_of_the_bonded_atoms_when_clean_eV": 0.79, "largest_move_of_a_slab_atom_Å": 0.31, "wavenumbers_cm-1": "35 49 66 67 71 88 98 118 159 193 246 304 314 498 564 584 843 1585", "poses_and_their_eV_above_it_on_the_structures_mesh": [["Ti to 1 N and 4 Ti; Br to 1 Ti (×3); N to 1 Ti", 0.0], ["Ti to 1 N and 4 Ti; Br to 1 Ti (×2); N to 1 Ti", 0.24], ["Ti to 1 N and 4 Ti; Br to 1 Ti (×3); N to 1 Ti", 0.31], ["Ti to 1 N and 4 Ti; Br to 1 Ti (×2); N to 1 Ti", 0.53]], "structure_Å": "Ti1 0.00 0.00 2.11; Br2 -2.97 -0.92 2.84; H3 -1.80 -1.90 2.95; Br4 -0.86 2.29 2.70; Br5 0.11 -2.51 2.77; N6 1.69 0.30 2.02; Ti(s) -2.45 -0.53 -0.09; Ti(s) 0.13 -2.25 -0.06; Ti(s) 1.89 0.35 0.14; Ti(s) -0.73 2.06 -0.05; N(s) -0.29 -0.09 0.14"}, "doubts": ["Some of these results are doubtful; see the notes after them."], "notes_on_the_results": {"doubts": ["It is 0.24 eV higher in rev-vdW-DF2 in the lowest pose found with no bond past the usual limit.", "In DFT 1 of its 5 starts didn't stay whole, and the lowest of those became Ti(NH)Br3*, so this minimum may be a high and short-lived one, whose energy is no guide to how strongly the face binds it."]}, "run_times": ["a search for a fragment's poses with the learned potential PET-MAD (102 atoms): 468 s on 16 vCPUs (Intel Xeon).", "relaxations with a learned potential, and not DFT (102 atoms): 32 s on one shared H100.", "rev-vdW-DF2 relaxation of a slab, 6 runs (96 to 102 atoms): 72 to 706 s each on 16 vCPUs (AMD EPYC, Intel Xeon).", "rev-vdW-DF2 single point on a slab, with a search for lower electronic states, 3 runs (96 to 102 atoms): 53 to 339 s each on 16 vCPUs (AMD EPYC, Intel Xeon).", "r²SCAN+rVV10 single point on a slab, with a search for lower electronic states, 2 runs (96 to 102 atoms): 141 to 208 s each on 16 vCPUs (AMD EPYC, Intel Xeon).", "optB88-vdW single point on a slab, with a search for lower electronic states, 2 runs (96 to 102 atoms): 53 to 64 s each on 16 vCPUs (AMD EPYC).", "RPBE single point on a slab, with a search for lower electronic states, 2 runs (96 to 102 atoms): 61 to 125 s each on 16 vCPUs (Intel Xeon).", "rev-vdW-DF2 force constants of an adsorbate by finite differences in the DFT code (102 atoms): 518 s on 16 vCPUs (AMD EPYC)."]}